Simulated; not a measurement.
{"property": "how strain changes a hop's barrier", "host": "zinc-blende CdTe", "formula": "CdTe", "defect": "Li on a site of Cd paired with a vacancy of Cd", "symbol": "Li_Cd–v_Cd", "method": "Plane-wave PAW DFT, in a supercell of 256 sites with one k-point away from Γ, Gaussian smearing of 0.01 eV and no symmetry, at 0 K and without vibrations, dispersion or spin–orbit coupling. The starts are the lowest form and the highest saddle of the lowest path for long-range travel that a search with elastic bands had found in r²SCAN, without strain and with an older build. That path keeps the vacancy within 6.5 Å of the guest. r²SCAN relaxed the atoms to 0.005 eV/Å without strain, and to 0.01 at each strain of the series. The saddle, to twice those forces, came from a minimum-mode search that tested its curvature and order once but not its ends, and was mostly followed by relaxations across that mode and our own Newton steps along it. HSE06, PBEsol and DD-r²SCAN each moved the atoms again, without strain. Each method has its own lattice and elastic constants, and its cutoff's middle is 450 eV in r²SCAN, 390 eV in HSE06, 390 eV in PBEsol and 450 eV in DD-r²SCAN. DD-r²SCAN is a dielectric-dependent global hybrid on r²SCAN, whose 13.3% of exact exchange is the inverse of r²SCAN's optical permittivity. Each relaxed cell was searched for lower electronic states. A strained one starts from the unstrained structure and magnetic order, so another form may come lower under strain. Dipoles come from the stress less the perfect supercell's, averaged over the defect's own symmetry. Charged formation energies have Kumagai and Oba's correction, with r²SCAN's static permittivity and its slope in the strain. Their dipoles take the band edge's own slope, in place of the program's estimated offset. A barrier is a plain difference of energies.", "known_error": "This kind missed its check against measurements. The main methods missed five measured migration volumes, all small, by 93% of their mean size on average. Only one was in a host with a gap, germanium, where r²SCAN has the right sign but over twice the size. No saddle's anisotropy was checked. A migration volume can depend on the supercell's size, mostly in oxides and Ge. In r²SCAN a larger supercell changed 13 of 77 migration volumes by over 10% and 0.5 Å³, with a median of 19% among those. Ten of them were among the 32 in oxides, and two among the five in Ge.", "definitions": "Strain and stress are positive in tension. The conventional cell's a lies along x and its b in the plane of x and y, and tensors are listed as xx, yy, zz, yz, xz and xy. The elastic dipole is minus the formation energy's slope in the strain, with the atoms' chemical potentials fixed. The relaxation volume is that energy's slope in the pressure, where 1 Å³ is 6.24 meV/GPa. It's the crystal's change of volume at a fixed number of sites. An atom's listed neighbours are only its nearest, and may leave out bonds that are over about a tenth longer. So these volumes and the series leave out the new site that a vacancy's atom may take elsewhere, which its formation volume and enthalpy would include. A charged defect's values depend on where its electrons go, and have the Fermi level tied to the valence band's top unless they name the conduction band. Where a strain splits either edge, dipoles and slopes take its mean. The barrier is the saddle's energy over the lowest form's, which needn't lie beside it, and leaves out the defect's formation. The migration dipole is the saddle's less the mean over the lowest form's orientations, and a positive migration volume means that pressure raises the barrier. Under biaxial strain the crystal is a film on the named plane with a free face, and under uniaxial stress a bar along the named direction with free sides, both by linear elasticity. Planes or directions that are alike in r²SCAN are listed apart where another method tells them apart. They may be alike only by chance. Otherwise that method's state has less symmetry, or a slight distortion was averaged away in r²SCAN, and then which of them is singled out is arbitrary. Slopes are for the printed orientation under each equivalent plane or direction. The series takes at each sign the one that lowers the energy most, as if the defect could turn, and does so for the form and the saddle separately, so it gives the easiest copy of this hop, which needn't be enough for long-range travel. The barrier's slopes hold only while a strain splits the lowest form's orientations by less than kT.", "notes": ["The guest and the vacancy have formal charges of one sign, so the pair may not stay together.", "Another saddle on the path lay within 0.15 eV of this one, and could become the highest under strain.", "This charge needn't be the stable one at a given Fermi level.", "PBEsol has no value for the saddle, since an atom moved 0.38 Å from r²SCAN's structure.", "The test that the saddle is of first order didn't settle.", "At a biaxial strain of +2% in r²SCAN, the saddle may have changed its form, as an atom moved 0.31 Å."], "host_crystal": {"space_group": "F-43m", "a_b_c_Å": {"r²SCAN": [6.557, 6.557, 6.557], "HSE06": [6.564, 6.564, 6.564], "PBEsol": [6.489, 6.489, 6.489], "DD-r²SCAN": [6.542, 6.542, 6.542]}, "volume_per_atom_Å3": {"r²SCAN": 35.25, "HSE06": 35.35, "PBEsol": 34.16, "DD-r²SCAN": 34.99}, "bulk_modulus_GPa": {"r²SCAN": 40, "HSE06": 40, "PBEsol": 41, "DD-r²SCAN": 42}, "elastic_constants_in_r²SCAN_GPa": {"C11": 52, "C12": 35, "C44": 20}, "band_gap_eV": {"r²SCAN": 1.17, "HSE06": 1.5, "PBEsol": 0.65, "DD-r²SCAN": 1.83}, "gap_under_pressure_meV_per_GPa": {"r²SCAN": 79.7, "HSE06": 86.0, "PBEsol": 70.5, "DD-r²SCAN": 83.7}}, "lowest_form": {"charge": -3, "net_spin_μB": 0, "structure_in_r²SCAN": {"point_group_within_0.04_Å": "m", "in_words": "One Li has 4 Te at 2.71 to 2.80 Å, and lies 0.18 Å from a site of Cd, which in the perfect crystal has 4 neighbours at a mean 2.84 Å. A site of Cd, which in the perfect crystal has 4 neighbours at a mean 2.84 Å, is empty, with 4 Te at 2.54 to 2.56 Å from its middle.", "nearest_atoms_Å": ["Li -1.59 -1.59 -0.05", "Te 3.06 3.06 -1.41", "Te 0.08 0.08 -1.37", "Te 3.06 0.11 1.53", "Te 0.10 3.06 1.53", "Te -3.26 -3.26 -1.53", "Te -0.09 -3.24 1.64", "Te -3.24 -0.09 1.64"]}, "Bader_charges_and_volumes_in_r²SCAN": "Li +0.88 e and 4.1 Å³; the perfect host's Cd +0.62 e and 24.9 Å³; the perfect host's Te -0.62 e and 45.6 Å³", "elastic_dipole_eV": {"r²SCAN": [-9.5, -9.5, -9.4, 0.1, 0.1, -0.2], "HSE06": [-8.8, -8.8, -8.7, 0.1, 0.1, -0.2], "PBEsol": [-12.1, -12.1, -12.1, 0.1, 0.1, -0.1], "DD-r²SCAN": [-9.4, -9.4, -9.3, 0.1, 0.1, -0.2]}, "relaxation_volume_Å3": {"r²SCAN": -37.7, "HSE06": -35.4, "PBEsol": -46.7, "DD-r²SCAN": -35.9}, "relaxation_volume_with_the_Fermi_level_at_the_conduction_band_Å3": {"r²SCAN": -76.0, "HSE06": -76.7, "PBEsol": -80.6, "DD-r²SCAN": -76.2}}, "saddle": {"charge": -3, "net_spin_μB": 0, "structure_in_r²SCAN": {"point_group_within_0.04_Å": "m", "in_words": "One Li has 4 Te at 2.66 to 2.75 Å, and lies 0.16 Å from a site of Cd, which in the perfect crystal has 4 neighbours at a mean 2.84 Å. One Cd lies between the sites, with 1 Te at 2.68 Å and 2 Te at 3.09 to 3.10 Å. A site of Cd, which in the perfect crystal has 4 neighbours at a mean 2.84 Å, is empty, with 3 Te at 2.51 to 2.69 Å and 1 Te at 3.08 Å from its middle. A site of Cd, which in the perfect crystal has 4 neighbours at a mean 2.84 Å, is empty, with 3 Te at 2.51 to 2.69 Å and 1 Te at 3.05 Å from its middle. The host's other largest moves are Te by 0.39 Å, Te by 0.33 Å and Te by 0.33 Å.", "nearest_atoms_Å": ["Li -1.32 -2.70 1.31", "Cd 0.52 1.35 -0.50", "Te -2.67 -0.80 -3.47", "Te 3.47 -0.80 2.67", "Te -2.63 2.24 -0.45", "Te 0.45 2.24 2.63", "Te 0.30 -1.32 -0.28", "Te 0.40 2.28 -3.46", "Te 3.46 2.28 -0.40", "Te -2.84 -1.02 2.83", "Te -2.86 -4.23 -0.38", "Te 0.37 -4.23 2.86"]}, "Bader_charges_and_volumes_in_r²SCAN": "Li +0.87 e and 4.0 Å³; Cd +0.69 e and 23.4 Å³", "elastic_dipole_eV": {"r²SCAN": [-12.0, -8.4, -12.0, 0.0, -1.4, 0.0], "HSE06": [-10.6, -7.3, -11.2, 0.1, -1.2, 0.1], "DD-r²SCAN": [-11.9, -8.2, -11.9, 0.0, -1.4, 0.0]}, "relaxation_volume_Å3": {"r²SCAN": -42.9, "HSE06": -39.3, "DD-r²SCAN": -40.9}, "relaxation_volume_with_the_Fermi_level_at_the_conduction_band_Å3": {"r²SCAN": -81.2, "HSE06": -80.6, "DD-r²SCAN": -81.2}}, "hop": {"largest_moves_between_its_ends": "Cd by (3.0, 0.0, 3.0) Å", "barrier_eV": {"r²SCAN": 0.92, "HSE06": 0.98, "DD-r²SCAN": 0.96}, "migration_dipole_eV": {"r²SCAN": [-2.5, 1.1, -2.5, 0.0, -1.4, 0.0], "HSE06": [-1.9, 1.5, -2.4, 0.1, -1.2, 0.1], "DD-r²SCAN": [-2.5, 1.2, -2.5, 0.0, -1.4, 0.0]}, "migration_volume_Å3": {"r²SCAN": -5.2, "HSE06": -3.9, "DD-r²SCAN": -5.0}, "slopes_of_the_barrier": {"meV_per_%_of_biaxial_strain": {"(0 0 1)": {"r²SCAN": -19, "HSE06": -27, "DD-r²SCAN": -21}, "(0 1 0)": {"r²SCAN": 65, "HSE06": 62, "DD-r²SCAN": 67}, "(1 0 0)": {"r²SCAN": -19, "HSE06": -15, "DD-r²SCAN": -21}}, "meV_per_%_of_strain_under_uniaxial_stress": {"[1 1 0], [1 -1 0]": {"r²SCAN": -10, "HSE06": -13, "DD-r²SCAN": -10}, "[1 0 -1]": {"r²SCAN": 18, "HSE06": 19, "DD-r²SCAN": 19}, "[0 1 1], [0 1 -1]": {"r²SCAN": -10, "HSE06": -8, "DD-r²SCAN": -10}, "[1 0 1]": {"r²SCAN": 47, "HSE06": 43, "DD-r²SCAN": 48}}}, "classical_rates_with_an_assumed_prefactor_of_1e13_per_s": {"at_400_°C": {"log10_of_hops_per_s": {"r²SCAN": 6.1, "HSE06": 5.6, "DD-r²SCAN": 5.8}, "factor_at_1_GPa_of_pressure": {"r²SCAN": 1.8, "HSE06": 1.5, "DD-r²SCAN": 1.7}, "range_of_the_methods_in_decades": 0.5}}}, "agreement_of_the_methods": "Each of the defect's volumes and slopes has 3 to 4 methods. Of the 12 that aren't close to zero, they agree on every sign, and their range is a median 17% of the largest size.", "series_in_r²SCAN": {"hydrostatic_pressure": {"volume_change_%": [-1.5, 0.0, 1.5], "pressure_GPa": [0.63, 0.0, -0.58], "lowest_form": {"mean_distance_from_Li_to_its_4_nearest_Te_Å": [2.747, 2.773, 2.799], "mean_distance_from_an_empty_site_of_Cd_to_its_neighbours_Å": [2.505, 2.556, 2.612]}, "saddle": {"mean_distance_from_Li_to_its_4_nearest_Te_Å": [2.698, 2.724, 2.752], "mean_distance_from_an_empty_site_of_Cd_to_its_neighbours_less_any_that_has_left_its_site_Å": [2.686, 2.723, 2.764]}, "barrier_eV": [0.899, 0.92, 0.937]}, "biaxial_strain_on_(0 0 1)_unless_another_is_named": {"strain_%": [-2.0, -1.0, 0.0, 1.0, 2.0], "stress_GPa": [-0.84, -0.41, 0.0, 0.38, 0.74], "volume_change_per_unit_strain": 0.65, "lowest_form": {"plane": ["(0 0 1)", "(0 0 1)", null, "(0 1 0)", "(0 1 0)"], "mean_distance_from_Li_to_its_4_nearest_Te_Å": [2.752, 2.762, 2.773, 2.785, 2.798], "mean_distance_from_an_empty_site_of_Cd_to_its_neighbours_Å": [2.519, 2.536, 2.556, 2.58, 2.606]}, "saddle": {"plane": ["(0 1 0)", "(0 1 0)", null, "(0 0 1)", "(0 0 1)"], "mean_distance_from_Li_to_its_4_nearest_Te_Å": [2.702, 2.713, 2.724, 2.739, 2.754], "mean_distance_from_an_empty_site_of_Cd_to_its_neighbours_less_any_that_has_left_its_site_Å": [2.693, 2.709, 2.723, 2.745, 2.767]}, "barrier_eV": [0.788, 0.856, 0.92, 0.892, 0.852]}, "uniaxial_stress_along_[1 1 0]_unless_another_is_named": {"strain_%": [-1.0, 0.0, 1.0], "stress_GPa": [-0.4, 0.0, 0.39], "volume_change_per_unit_strain": 0.33, "lowest_form": {"direction": ["[1 1 0]", null, "[1 -1 0]"], "mean_distance_from_Li_to_its_4_nearest_Te_Å": [2.767, 2.773, 2.779], "mean_distance_from_an_empty_site_of_Cd_to_its_neighbours_Å": [2.547, 2.556, 2.572]}, "saddle": {"direction": ["[1 0 1]", null, "[1 1 0]"], "mean_distance_from_Li_to_its_4_nearest_Te_Å": [2.719, 2.724, 2.732], "mean_distance_from_an_empty_site_of_Cd_to_its_neighbours_less_any_that_has_left_its_site_Å": [2.714, 2.723, 2.735]}, "barrier_eV": [0.875, 0.92, 0.907]}}, "run_times": ["r²SCAN relaxation and search for lower states of the perfect supercell, in the DFT code (256 atoms): 874 s on 32 vCPUs (Intel Xeon).", "r²SCAN relaxation and search for lower states, in the DFT code (255 atoms): 933 s on 32 vCPUs (AMD EPYC 9755).", "r²SCAN relaxations and searches for lower states under strain of the perfect supercell, in the DFT code, 6 runs (256 atoms): 649 to 2,309 s each on 32 vCPUs (AMD EPYC, AMD EPYC 9755).", "r²SCAN relaxations and searches for lower states under strain, in the DFT code (255 atoms): 11,528 s on 32 vCPUs (Intel Xeon Platinum 8259CL).", "r²SCAN saddle search and search for lower states, in the DFT code (255 atoms): 6,484 s on 32 vCPUs (Intel Xeon 6975P-C).", "r²SCAN saddle searches and searches for lower states under strain, in the DFT code (255 atoms): 16,133 s on 32 vCPUs (Intel Xeon 6975P-C).", "HSE06 relaxation and search for lower states of the perfect supercell, in the DFT code (256 atoms): 171 s on one H100.", "HSE06 relaxation and search for lower states, in the DFT code (255 atoms): 176 s on one H100.", "HSE06 saddle search and search for lower states, in the DFT code (255 atoms): 578 s on one H100.", "PBEsol relaxation and search for lower states of the perfect supercell, in the DFT code (256 atoms): 576 s on 32 vCPUs (AMD EPYC 9755).", "PBEsol relaxation and search for lower states, in the DFT code (255 atoms): 677 s on 32 vCPUs (Intel Xeon 6975P-C).", "PBEsol saddle search and search for lower states, in the DFT code (255 atoms): 5,181 s on 32 vCPUs (AMD EPYC 9755).", "DD-r²SCAN relaxation and search for lower states of the perfect supercell, in the DFT code (256 atoms): 246 s on one H100.", "DD-r²SCAN relaxation and search for lower states, in the DFT code (255 atoms): 273 s on one H100.", "DD-r²SCAN saddle search and search for lower states, in the DFT code (255 atoms): 291 s on one H100."]}